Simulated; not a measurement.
{"formula": "Sc6Ni18Ge11", "space_group": "Immm", "property": "orbital make-up of the electronic states", "method": {"name": "r²SCAN, with Löwdin's projections of the states", "program": "our DFT code", "known_error": "In our tests on 61 crystals, our DFT code and VASP agreed within 0.05 eV on a centre and 1 point on a share nine times in ten, but another choice of orbitals often changes a share by 10 to 60% of itself, and typically moves a centre by 0.1 eV, or by 0.3 for an early metal's d and 0.7 for a metal's p."}, "notes": ["Our DFT code projects the states on free atoms' orbitals, made orthogonal by Löwdin's method, and our own script averages over energy, so counts and shares are approximate.", "A shell's centre is the mean energy of the middle 80% of its filled states, over all its element's atoms, and its marks are the means around their 10% and 90% points. Its count includes its share of the bonds, so a formally empty shell has one too.", "Energies are from the Fermi level, and states are counted down to −12 eV, or −17 for Sc 3d, Ge 4s and Ge 4p. A shell may have gaps between its marks, so its centre is a mean and needn't be a level. Weight in a distant band can pull a mark far out, and the centre too.", "Densities of states are of both spins, and are converged to about 5%, except beside narrow peaks and in dips. Those at the Fermi level are averaged over about 0.1 eV, so beside a steep edge they take in its tail.", "The rest of the states lies in shells that aren't named, such as most elements' outer s, or in no orbital, as between the atoms. Most metals' empty p shells aren't projected on, so their neighbours' counts and shares take in part of that weight.", "The d shell of Sc is wide enough to take in part of the neighbours' states, so its weight in the filled states and at the Fermi level can be too high."], "structure": {"cell": {"a": 8.141, "b": 12.423, "c": 18.193}, "sites": [["Sc", "4i", 0, 0, 0.1305], ["Sc", "4i", 0, 0, 0.3104], ["Sc", "8l", 0, 0.3165, 0.2806], ["Sc", "8n", 0.2052, 0.3183, 0], ["Ni", "4g", 0, 0.1184, 0], ["Ni", "4j", 0.5, 0, 0.0671], ["Ni", "8l", 0, 0.1677, 0.4232], ["Ni", "8l", 0, 0.4007, 0.1142], ["Ni", "8m", 0.2345, 0, 0.4243], ["Ni", "8m", 0.3355, 0, 0.292], ["Ni", "16o", 0.167, 0.1534, 0.2174], ["Ni", "16o", 0.2204, 0.3524, 0.4153], ["Ge", "2c", 0.5, 0.5, 0], ["Ge", "2d", 0.5, 0, 0.5], ["Ge", "4e", 0.2289, 0, 0], ["Ge", "4h", 0, 0.3218, 0.5], ["Ge", "8l", 0, 0.2151, 0.1143], ["Ge", "8m", 0.3234, 0, 0.1692], ["Ge", "16o", 0.2344, 0.1677, 0.3432]], "relaxed_in": "r²SCAN", "starting_structure": "a calculated one from the Materials Project"}, "values": {"filled_shells": {"Sc 3d": {"electrons_per_atom": 2.0, "centre_eV": -2.62, "lower_mark_eV": -7.0, "upper_mark_eV": -0.5}, "Ni 3d": {"electrons_per_atom": 8.9, "centre_eV": -2.19, "lower_mark_eV": -3.8, "upper_mark_eV": -1.0}, "Ge 4s": {"electrons_per_atom": 1.4, "centre_eV": -9.79, "lower_mark_eV": -11.7, "upper_mark_eV": -5.0}, "Ge 4p": {"electrons_per_atom": 3.2, "centre_eV": -4.24, "lower_mark_eV": -7.0, "upper_mark_eV": -1.2}}, "states_at_the_fermi_level_per_eV_per_atom": 0.45, "mean_states_per_eV_per_atom_in_ranges_from_the_fermi_level": {"−1.5 to 0 eV": 0.92, "−0.3 to 0 eV": 0.4, "0 to 0.3 eV": 0.41, "0 to 1.5 eV": 0.41}, "shares_at_the_fermi_level_percent": {"Ni 3d": 54, "Ge 4p": 19, "Sc 3d": 18, "Ge 4s": 1, "the rest": 8}, "states_at_the_fermi_level_per_eV_per_atom_of_its_element": {"Sc 3d": 0.46, "Ni 3d": 0.47, "Ge 4s": 0.02, "Ge 4p": 0.28}}, "ground_state": {"method": "r²SCAN", "program": "our DFT code", "energy_above_hull_meV_per_atom": 0, "magnetic_order": "none"}, "notes_on_the_results": {"notes": ["Within 1.5 eV of the Fermi level the density of states, per eV and atom and averaged over about 0.1 eV, is highest (2.21) at the lower end of that range. Within 1.5 eV of the Fermi level it is lowest (0.35) at +0.85 eV."]}, "run_times": {"this_property": ["Our DFT code, r²SCAN single point with density of states (70 atoms, 5×5×5 k-mesh, 10×10×10 k-mesh for the density of states): 50 min on 16 vCPUs (Intel Xeon)."]}}